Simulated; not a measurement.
{"material": "amorphous SiO₂/largely crystalline HfO₂ with an oxide layer of 75% Zr and 25% Ge", "family": "dipole layers between amorphous silica and largely crystalline hafnia", "design": {"dopant": "Zr", "codopant": "Ge", "share": 25}, "added_cations_1e14_per_cm2": {"Ge": 1.81, "Zr": 5.44}, "method": "Learned potentials made this structure. NEP89 quenched the two films, and PET-MAD relaxed them, and then, with every mass set to 25 u, melted the middle of the stack at 5000 K, held it at 3200 K for 4.5 ps, cooled it to 1400 K in 9 ps and then to 100 K, and relaxed it. r²SCAN at 500 eV (PAW, Γ point, dipole correction) then relaxed it for up to 12 steps, towards 0.12 eV/Å. Atoms tagged 0 stayed where the potentials put them, and those tagged 2 moved as one body. The undoped stacks' and crystalline oxides' values were calculated beforehand in the DFT code, with the same PAW files. A threshold shift is the vacuum step of a blank, which is the same stack with a layer of HfO₂, less this stack's.", "check_against_measurements": "This method missed its check: for six elements, differences between mean shifts were 0.32 V off, where 0.25 was allowed and predicting no change gives 0.44. That supports a large change's direction, and not its size. The other quantities are unchecked. No measured shift was compared for Ge. No measured shift was compared for Zr.", "limits": "There is no silicon channel, gate metal or fixed charge, and the layer was put at the interface by hand. The potentials have no explicit long-range electrostatics. PET-MAD's energies favour large dipoles more than r²SCAN's do, so it probably exaggerates differences between layers. The slab's free faces can set its gap. The melt's height is fixed by an assumed volume for each oxide, which the added thickness mostly repeats.", "note": "This is one small glass. Its step scatters from glass to glass by 0.6 to 1.2 V, depending on the layer, so only the mean of many is a prediction. A state's shares are as the DFT code divides it among the atoms, and another division would give other shares.", "zero_of_the_shifts": "The blank only adds HfO₂ to HfO₂, which should shift nothing, yet its vacuum step lies 0.26 ± 0.05 V from that of the stack with no layer, for an unknown cause. So the zero of these shifts is unsure by about that much, and those from the blank were mostly more negative than the measured ones. This layer's mean shift is negative from the blank and positive from the stack with no layer, so the calculation doesn't show which way it moves a threshold.", "threshold_shift_of_all_cells_V": {"mean": -0.097, "standard_error": 0.07, "cells": 127, "mean_from_the_stack_with_no_layer": 0.168}, "r2SCAN": {"vacuum_step_hafnia_less_silica_eV": -1.24, "slab_gap_eV": 4.487, "highest_filled_state_shares": {"O": 0.95, "Si": 0.0, "Hf": 0.04, "Zr": 0.0, "Ge": 0.0}, "lowest_empty_state_shares": {"O": 0.4, "Si": 0.0, "Hf": 0.57, "Zr": 0.03, "Ge": 0.0}, "threshold_shift_V": -0.441, "largest_force_left_eV_per_angstrom": 0.421, "dopants": {"Ge": {"effective_coordination_number": 4.41, "oxygen_bond_angstrom": 1.803, "share_of_its_oxygens_on_Si": 0.22, "share_of_its_oxygens_on_Hf": 0.22}, "Zr": {"effective_coordination_number": 4.74, "oxygen_bond_angstrom": 2.045, "share_of_its_oxygens_on_Si": 0.35, "share_of_its_oxygens_on_Hf": 0.39}}, "Si_O_Si_bridges": 41, "oxygens_on_one_Si": 14, "O_O_bonds": 0}, "structure_from_the_learned_potentials": {"cell_angstrom": [10.5, 10.5, 29.0], "elements": "O O Si O O Si O Si Si O O O Si O O O O O O O O O O Si O O O O O Si Si O Si Si O O O O Si O O O O Si Si O Si Si Si O O Si Si O Si O O O Si O O O Si O Si O O Si O O O Si O O Hf O O O Hf O Hf O O O O O O Hf O O Hf O O O O O Hf O Hf O Hf O Hf O Hf Hf O Hf Hf Hf O Hf O O Hf O O Hf O Hf O Hf O O O O O O O O Hf Hf O Hf O O O O Hf O Hf O O O O Zr Zr Ge Zr Zr O O O Zr O O O O Zr O O O O Ge O O O O", "tags": "101110010000011110111100011001100101111000100010100000101101001000011010121221211211122112111121122211222212222121212122112212211112111222211212111111111111111111111111", "positions_angstrom": [[6.71, 7.327, 11.146], [4.267, 9.809, 8.735], [1.862, 1.536, 11.619], [10.006, 3.407, 13.283], [0.56, 2.36, 11.073], [1.011, 0.326, 6.688], [6.202, 9.382, 6.815], [7.47, 0.23, 12.247], [4.406, 6.244, 7.157], [1.91, 1.123, 5.587], [3.037, 5.492, 7.548], [6.726, 3.792, 5.127], [10.164, 8.204, 6.575], [1.256, 6.52, 9.743], [6.776, 5.427, 15.432], [1.254, 0.479, 12.678], [8.881, 3.918, 10.988], [7.624, 4.59, 7.545], [2.304, 9.056, 10.339], [5.906, 0.132, 12.61], [2.877, 2.546, 12.436], [2.647, 1.025, 10.262], [8.337, 10.475, 7.806], [10.288, 6.881, 9.117], [7.386, 8.302, 8.854], [1.835, 4.006, 9.275], [8.036, 9.563, 11.218], [5.408, 3.419, 7.409], [9.9, 5.67, 8.111], [2.574, 8.466, 11.815], [6.677, 6.992, 12.736], [10.489, 1.35, 7.394], [3.357, 1.663, 6.113], [1.822, 5.149, 10.416], [8.288, 2.269, 6.474], [0.709, 4.928, 11.597], [3.788, 7.406, 11.68], [3.268, 5.685, 13.765], [7.856, 8.161, 10.388], [9.252, 4.658, 5.623], [2.946, 2.609, 7.394], [0.332, 9.541, 5.962], [3.172, 9.384, 13.02], [2.288, 4.052, 7.723], [7.985, 3.82, 6.155], [8.599, 2.178, 9.109], [7.862, 2.83, 10.375], [4.647, 9.438, 7.194], [2.771, 10.207, 9.307], [0.233, 6.815, 5.94], [1.908, 10.267, 7.912], [6.268, 4.406, 8.398], [8.918, 1.454, 7.712], [4.84, 5.424, 5.791], [4.047, 0.881, 19.177], [10.433, 8.205, 8.19], [10.137, 4.06, 16.341], [6.56, 3.682, 9.827], [7.622, 9.087, 7.469], [9.256, 7.284, 10.326], [4.16, 0.255, 6.341], [5.475, 5.844, 8.366], [10.278, 3.603, 11.731], [4.175, 7.852, 6.947], [10.364, 5.351, 6.579], [8.543, 8.26, 6.416], [1.026, 4.237, 6.722], [3.934, 5.942, 12.313], [3.293, 5.07, 11.102], [4.233, 2.712, 5.197], [7.637, 1.675, 11.495], [5.255, 3.833, 5.812], [0.423, 0.893, 15.396], [6.672, 0.72, 23.812], [7.028, 2.504, 19.677], [6.675, 4.219, 23.822], [1.421, 0.718, 23.813], [8.441, 2.524, 18.004], [2.717, 9.46, 23.444], [5.754, 5.805, 18.236], [9.594, 4.301, 18.357], [9.442, 2.468, 22.053], [0.357, 4.305, 20.152], [4.674, 3.308, 14.709], [8.107, 7.737, 19.804], [9.114, 7.72, 23.865], [6.72, 5.966, 21.861], [4.514, 4.208, 18.41], [0.483, 2.45, 18.303], [6.717, 9.47, 21.855], [1.635, 6.119, 19.688], [8.091, 8.202, 15.661], [2.712, 0.573, 20.06], [5.592, 4.078, 20.191], [6.721, 2.476, 21.859], [2.704, 7.822, 18.841], [9.699, 0.808, 18.417], [1.469, 5.964, 21.861], [2.719, 2.464, 23.446], [6.673, 7.721, 23.814], [4.079, 8.436, 17.343], [0.468, 7.706, 20.247], [7.968, 9.466, 23.439], [4.189, 9.462, 22.053], [0.055, 0.718, 22.339], [7.97, 2.466, 23.443], [4.18, 10.296, 18.047], [7.969, 5.967, 23.446], [2.718, 5.962, 23.448], [0.054, 7.717, 22.34], [3.862, 7.714, 23.871], [1.752, 2.618, 19.792], [3.867, 4.212, 23.873], [0.207, 0.717, 20.226], [5.303, 7.714, 22.343], [1.784, 3.298, 14.978], [4.192, 5.964, 22.06], [6.83, 9.138, 19.689], [1.421, 7.714, 23.816], [0.058, 4.217, 22.343], [8.153, 4.19, 19.926], [1.437, 9.398, 19.677], [9.114, 0.714, 23.864], [9.44, 9.468, 22.047], [5.556, 7.667, 20.299], [3.862, 0.709, 23.866], [1.472, 2.474, 21.859], [8.332, 5.848, 17.962], [2.895, 4.504, 19.642], [5.398, 0.9, 20.11], [7.058, 6.0, 19.776], [5.308, 4.216, 22.347], [7.924, 0.507, 19.455], [6.968, 1.656, 16.417], [3.501, 2.335, 18.645], [4.194, 2.466, 22.059], [1.467, 9.465, 21.857], [9.117, 4.215, 23.867], [5.303, 0.714, 22.341], [0.826, 5.592, 17.95], [7.007, 6.911, 16.71], [1.424, 4.216, 23.821], [6.178, 8.58, 17.846], [9.442, 5.967, 22.057], [10.313, 8.963, 14.512], [4.932, 9.794, 14.111], [4.867, 5.306, 15.048], [3.2, 2.569, 14.171], [1.688, 10.138, 14.5], [10.176, 7.193, 13.452], [3.338, 0.898, 14.642], [4.978, 7.145, 16.086], [1.176, 7.846, 12.362], [1.465, 4.995, 16.033], [7.934, 2.601, 15.108], [3.091, 9.059, 15.733], [0.404, 9.771, 18.076], [5.917, 2.707, 17.912], [9.935, 2.575, 15.008], [3.481, 4.924, 16.721], [0.596, 6.234, 14.822], [8.239, 6.741, 13.127], [8.591, 0.297, 16.544], [8.792, 9.689, 15.141], [5.925, 0.242, 15.568], [8.332, 0.093, 13.664], [5.545, 5.726, 12.781], [5.983, 8.122, 13.658]]}, "structure_after_r2SCAN": {"cell_angstrom": [10.5, 10.5, 29.0], "elements": "O O Si O O Si O Si Si O O O Si O O O O O O O O O O Si O O O O O Si Si O Si Si O O O O Si O O O O Si Si O Si Si Si O O Si Si O Si O O O Si O O O Si O Si O O Si O O O Si O O Hf O O O Hf O Hf O O O O O O Hf O O Hf O O O O O Hf O Hf O Hf O Hf O Hf Hf O Hf Hf Hf O Hf O O Hf O O Hf O Hf O Hf O O O O O O O O Hf Hf O Hf O O O O Hf O Hf O O O O Zr Zr Ge Zr Zr O O O Zr O O O O Zr O O O O Ge O O O O", "tags": "101110010000011110111100011001100101111000100010100000101101001000011010121221211211122112111121122211222212222121212122112212211112111222211212111111111111111111111111", "positions_angstrom": [[6.711, 7.228, 11.082], [4.267, 9.809, 8.735], [1.823, 1.408, 11.587], [9.944, 3.065, 13.224], [0.596, 2.318, 10.991], [1.011, 0.326, 6.688], [6.202, 9.382, 6.815], [7.41, 0.177, 12.184], [4.406, 6.244, 7.157], [1.91, 1.123, 5.587], [3.037, 5.492, 7.548], [6.726, 3.792, 5.127], [10.164, 8.204, 6.575], [1.214, 6.467, 9.804], [6.502, 5.369, 15.205], [1.134, 0.252, 12.46], [8.844, 3.84, 11.007], [7.624, 4.59, 7.545], [2.285, 8.912, 10.184], [5.863, -0.041, 12.552], [2.789, 2.333, 12.538], [2.669, 0.936, 10.264], [8.337, 10.475, 7.806], [10.288, 6.881, 9.117], [7.386, 8.302, 8.854], [1.677, 3.958, 9.21], [8.01, 9.519, 11.178], [5.408, 3.419, 7.409], [9.9, 5.67, 8.111], [2.642, 8.289, 11.618], [6.632, 6.733, 12.636], [10.489, 1.35, 7.394], [3.357, 1.663, 6.113], [1.713, 5.032, 10.397], [8.288, 2.269, 6.474], [0.602, 4.861, 11.623], [3.804, 7.188, 11.465], [3.22, 5.472, 13.539], [7.833, 8.123, 10.382], [9.252, 4.658, 5.623], [2.946, 2.609, 7.394], [0.332, 9.541, 5.962], [3.24, 9.279, 12.74], [2.288, 4.052, 7.723], [7.985, 3.82, 6.155], [8.599, 2.178, 9.109], [7.805, 2.792, 10.357], [4.647, 9.438, 7.194], [2.768, 10.157, 9.284], [0.233, 6.815, 5.94], [1.908, 10.267, 7.912], [6.268, 4.406, 8.398], [8.918, 1.454, 7.712], [4.84, 5.424, 5.791], [3.365, 0.589, 18.934], [10.433, 8.205, 8.19], [9.646, 3.619, 16.077], [6.531, 3.68, 9.822], [7.622, 9.087, 7.469], [9.277, 7.265, 10.364], [4.16, 0.255, 6.341], [5.475, 5.844, 8.366], [10.234, 3.45, 11.724], [4.175, 7.852, 6.947], [10.364, 5.351, 6.579], [8.543, 8.26, 6.416], [1.026, 4.237, 6.722], [3.939, 5.725, 12.126], [3.207, 4.85, 10.974], [4.233, 2.712, 5.197], [7.492, 1.618, 11.417], [5.255, 3.833, 5.812], [-0.064, 0.194, 15.059], [6.071, 0.48, 23.51], [6.45, 2.308, 19.4], [6.074, 3.979, 23.52], [0.82, 0.478, 23.511], [7.85, 2.333, 17.771], [2.115, 9.22, 23.142], [5.174, 5.596, 17.922], [9.009, 4.079, 18.057], [8.841, 2.227, 21.751], [-0.262, 4.059, 19.865], [4.453, 2.944, 14.89], [7.497, 7.55, 19.436], [8.512, 7.479, 23.563], [6.119, 5.726, 21.559], [3.937, 3.971, 18.153], [-0.075, 2.176, 18.061], [6.116, 9.229, 21.553], [1.001, 5.874, 19.402], [7.949, 8.282, 15.695], [2.09, 0.467, 19.938], [4.987, 3.856, 19.92], [6.12, 2.236, 21.557], [2.13, 7.379, 18.559], [9.125, 0.579, 18.201], [0.868, 5.724, 21.559], [2.118, 2.223, 23.145], [6.072, 7.48, 23.512], [3.546, 7.998, 17.139], [-0.087, 7.51, 19.934], [7.367, 9.226, 23.137], [3.588, 9.222, 21.751], [-0.546, 0.477, 22.037], [7.368, 2.225, 23.141], [3.135, 9.791, 18.024], [7.368, 5.726, 23.144], [2.116, 5.721, 23.146], [-0.547, 7.476, 22.038], [3.261, 7.473, 23.569], [1.197, 2.412, 19.518], [3.266, 3.972, 23.571], [-0.391, 0.392, 19.963], [4.702, 7.474, 22.041], [1.533, 2.792, 15.057], [3.59, 5.724, 21.758], [6.225, 8.967, 19.417], [0.819, 7.473, 23.514], [-0.544, 3.977, 22.041], [7.549, 4.002, 19.634], [0.954, 9.173, 19.335], [8.512, 0.474, 23.562], [8.839, 9.228, 21.746], [4.963, 7.444, 19.984], [3.26, 0.468, 23.564], [0.87, 2.233, 21.558], [7.798, 5.664, 17.68], [2.288, 4.234, 19.348], [4.785, 0.581, 19.75], [6.464, 5.809, 19.465], [4.707, 3.976, 22.045], [7.323, 0.305, 19.198], [6.478, 1.655, 16.104], [2.939, 2.042, 18.305], [3.592, 2.226, 21.758], [0.866, 9.224, 21.555], [8.515, 3.974, 23.565], [4.701, 0.474, 22.039], [0.231, 5.297, 17.647], [6.685, 6.916, 16.423], [0.823, 3.976, 23.519], [5.565, 8.465, 17.56], [8.84, 5.726, 21.755], [10.022, 8.502, 14.049], [4.863, 9.542, 13.969], [4.586, 5.068, 14.969], [2.986, 2.142, 14.296], [1.466, 9.562, 14.075], [10.112, 6.773, 13.024], [3.047, 0.438, 14.6], [4.649, 6.976, 15.765], [1.312, 7.787, 12.398], [0.978, 4.572, 15.835], [7.472, 2.524, 14.735], [2.599, 8.576, 15.517], [-0.163, 9.541, 17.799], [5.375, 2.563, 17.649], [9.392, 2.066, 14.799], [2.989, 4.792, 16.487], [0.366, 5.791, 14.469], [8.164, 6.376, 13.008], [8.267, 0.434, 16.208], [8.886, 9.593, 15.0], [5.598, 0.036, 15.49], [8.32, 0.137, 13.553], [5.521, 5.478, 12.549], [5.972, 7.87, 13.574]]}, "run_times": ["melt and quench of 2 cells with the learned potential PET-MAD, 64 runs (168 atoms): 2,061 to 4,903 s each on 4 vCPUs (AMD EPYC, Intel Xeon).", "r²SCAN relaxation, 128 runs (168 atoms): 101 to 600 s each on 16 vCPUs (AMD EPYC, Intel Xeon).", "HSE06 single point, 4 runs (168 atoms): 434 to 776 s each on 16 vCPUs (AMD EPYC, Intel Xeon)."]}